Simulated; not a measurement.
{"formula": "CaLaCr2O6", "space_group": "Pmn2_1", "property": "dielectric response", "method": {"name": "PBEsol+U (U = 2.8 eV on Cr) perturbation theory, at 0 K, in its magnetic order and averaged over that order's domains", "program": "dft", "known_error": "In our tests of PBEsol on magnetic insulators, nearly all with a U, the electronic permittivity was typically 17% above the measured one (17 crystals, whose mean errors ran from 5 to 40%), and the static one typically 15% off, mostly too high, and at worst by about 43% (19, many measured at room temperature)."}, "notes": ["The remaining notes are on the crystal's structure and ground state.", "In our tests on oxides, the gap in r²SCAN with a U missed measured ones by 0.5 eV on average, and was about as often too wide as too narrow.", "r²SCAN+U can choose the wrong magnetic order, or give one to a crystal that really has none."], "caution": "Some of these results are doubtful; see the notes after them.", "structure": {"cell": {"a": 7.723, "b": 5.372, "c": 5.375}, "sites": [["Ca", "2a", 0, 0.2157, 0], ["La", "2a", 0, 0.7287, 0.4919], ["Cr", "4b", 0.2496, 0.2512, 0.4942], ["O", "2a", 0, 0.2602, 0.5642], ["O", "2a", 0, 0.764, 0.9352], ["O", "4b", 0.2132, 0.4653, 0.2083], ["O", "4b", 0.2189, 0.9705, 0.2732]], "relaxed_in": "r²SCAN+U (U = 1 eV on Cr)", "starting_structure": "a calculated one from the Materials Project"}, "values": {"static_permittivity": null, "electronic_permittivity": null, "ionic_permittivity": null, "refractive_index": null, "principal_refractive_indices": null, "birefringence": null, "reflectance_below_the_gap": null, "electronic_polarisability_Å3_per_formula_unit": null, "static_permittivity_tensor": null, "electronic_permittivity_tensor": null, "born_charges_e": null, "infrared_active_frequencies_cm-1": null, "permittivity_that_each_adds": null, "other_optical_frequencies_cm-1": null, "highest_polar_longitudinal_frequency_cm-1": null}, "ground_state": {"method": "r²SCAN+U", "program": "dft", "energy_above_hull_meV_per_atom": 23, "magnetic_order": "antiferromagnetic"}, "notes_on_the_results": {"notes": ["In r²SCAN+U the gap is under 0.3 eV, so the crystal was relaxed again in PBEsol+U, with a U of 2.8 eV on Cr. These results are for that crystal, and the structure that is given is the one from which it began. The new cell is 1.4% smaller, and its gap on the k-mesh is 0.21 eV.", "The numbers that follow are only as calculated, and are too unsure to count as results. In PBEsol+U the least direct gap is only 0.29 eV, under our limit of 0.3 eV, below which the response to a field may not be converged.", "The k-mesh may be coarse for the vibrations. It wasn't refined further, since a small error in their forces would change the static permittivity by under 4%.", "Electronic permittivity ε∞, with the ions held: 8.19 along a, 22.01 along b and 19.74 along c, with a mean of 16.65. Well below the gap and above the vibrations, the mean gives a refractive index of 4.080, and the birefringence is 1.830. The least direct gap is only 0.29 eV in PBEsol+U, whose gaps are usually too narrow, so the electronic permittivity and the figures that grow with it may be too large. In our tests r²SCAN's ε∞ was 7% above measurement in GaAs, but 29% in Cu₂O, whose band edge has d states.", "Born charges in e, as means over directions, with their range over an element's sites: Ca +2.61, La +4.28, Cr +4.61, O −3.32 to −2.17.", "Static permittivity, with the ions free and the cell held: 23.8 along a, 43.7 along b and 37.4 along c, with a mean of 34.9. Of the 18.3 that the ions add to the mean permittivity, 2.72 comes from the vibration at 366 cm⁻¹ (kinetic energy 56% O and 44% Cr), 1.61 from that at 174 cm⁻¹ (53% La, 27% O and 20% Cr) and 1.48 from that at 176 cm⁻¹ (46% O, 29% Cr and 19% Ca). The lowest vibration that adds 0.1 or more is at 99 cm⁻¹ (89% La), and adds 0.39. The polar vibrations' mean frequency, weighted by what each adds and taken over inverse squares, is 232 cm⁻¹.", "Optical vibrations at Γ, without the longitudinal shift, run from 99 to 665 cm⁻¹, and number 57. The lowest optical vibration's kinetic energy is 89% La, and the highest one's 98% O. With the field that a long polar wave brings, the highest frequency in any direction is 665 cm⁻¹, and that vibration's kinetic energy is 79% O and 19% Cr.", "The remaining notes are on the crystal's structure and ground state.", "In its magnetic order, a distortion strains the crystal by up to 0.7% and shifts atoms by up to 0.03 Å, which is averaged out in the structure that is given."]}, "run_times": {"this_property": ["PBEsol+U single point, 8 runs (40 atoms, spin-polarised): from 23 s (3×3×3 k-mesh) to 81 s (128 k-points) on 16 vCPUs (Intel Xeon), summing to 5.5 min.", "PBEsol+U search for the lowest filling of the orbitals (40 atoms, 8 k-points, spin-polarised, light settings): 17 min on 4 vCPUs (Intel Xeon).", "PBEsol+U relaxation (40 atoms, 48 k-points, spin-polarised, 7 steps): 2.1 min on 16 vCPUs (Intel Xeon).", "PBEsol+U single point with band energies, 4 runs (40 atoms, 96 k-points, spin-polarised): from 62 s (bands at 15 k-points) to 3.5 min (bands at 115 k-points) on 16 vCPUs (Intel Xeon), summing to 7.7 min.", "PBEsol+U DFPT Γ-point phonons, permittivity and Born charges with their ground state (40 atoms, 96 k-points, 7×7×7 k-mesh for the density and further k-points of its own for the field's response, spin-polarised): 25 min on 32 vCPUs (Intel Xeon).", "Together these used 18 vCPU-hours."]}}